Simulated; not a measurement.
{"formula": "Cd3BeS4", "space_group": "P-43m", "property": "point defect", "of": {"defect": "S vacancy"}, "method": {"name": "r²SCAN supercell at one k-point, searched from several starting structures in PBEsol, corrected for its size, and set against HSE06's band edges", "program": "VASP 6.6.1, with our DFT code for the band edges and the permittivity, and pydefect 0.10.1 for the correction", "known_error": "Seven anion vacancies' levels were 0.6 eV from measured ones on average; formation energies were 0.5 eV off for Schottky and Frenkel pairs, nearly all in halides, and a like calculation of neutral oxygen vacancies was 0.8 eV off."}, "notes": ["The remaining notes are on the crystal's structure and ground state.", "The gap in r²SCAN is typically 20 to 30% too narrow, by our tests."], "caution": "Some of these results are doubtful; see the notes after them.", "structure": {"cell": {"a": 5.616}, "sites": [["Cd", "3c", 0, 0.5, 0.5], ["Be", "1a", 0, 0, 0], ["S", "4e", 0.2216, 0.2216, 0.2216]], "relaxed_in": "r²SCAN", "starting_structure": "a calculated one from the Alexandria database"}, "values": {"host_band_gap_eV": 2.76, "stable_charges": [2, 0], "transition_levels": [{"charges": "+2/0", "above_valence_band_eV": 1.11, "below_conduction_band_eV": 1.64}], "formation_energy_with_fermi_level_at_valence_band_top_eV": {"+2": -1.5, "+1": 0.04, "0": 0.73, "-1": 4.17, "-2": 7.2}, "formation_energy_with_fermi_level_in_mid_gap_eV": 0.73, "growth_for_these_energies": {"favours_the_defect": "most", "chemical_potentials_from_elements_at_0_K_eV": {"S": -1.62}, "in_equilibrium_with": ["the phases into which the crystal would decompose, in its place", "elemental Cd", "solid CdS from the Materials Project"]}, "opposite_growth": {"chemical_potentials_from_elements_at_0_K_eV": {"S": 0.0}, "in_equilibrium_with": ["the phases into which the crystal would decompose, in its place", "elemental S"], "adds_to_formation_energy_eV": 1.62}, "capture_of_a_carrier": {"charge_before": 1, "captures": "hole", "zero_phonon_line_eV": 1.54, "relaxation_energy_eV": 1.27, "mean_phonon_energy_meV": 13, "huang_rhys_factor": 99.6, "classical_barrier_to_nonradiative_capture_eV": 0.01, "emission_peak_if_radiative_eV": null, "emission_width_at_300_K_eV": null}}, "ground_state": {"method": "r²SCAN", "program": "our DFT code", "energy_above_hull_meV_per_atom": 51, "magnetic_order": "none"}, "notes_on_the_results": {"notes": ["Charges from +2 to −4 were calculated, in a supercell of 48 atoms whose images lie 9.7 Å apart. There, at one mean-value k-point, away from Γ, VASP relaxed 20 defect structures with PBEsol, and then, with r²SCAN, the best at each charge that the defect held. A relaxation stops, often at its first step in the second functional, once it is predicted to gain under 4 meV more in the first or 8 meV in the second, and that gain is counted. One that runs out of steps may have up to 50 meV left. The size correction (after Kumagai and Oba) uses a static permittivity of 9.0.", "Aligned by the mean electrostatic potential, HSE06's valence-band top lies 0.42 eV below r²SCAN's, and its conduction-band bottom 0.16 eV above r²SCAN's, whose gap is 2.18 eV with the supercell's settings. Unless it is said below, a deep level stays put while those edges move, so its depth changes by that edge's shift.", "The level (+2/0) takes more than one electron at once (negative U), and there the charge +1 lies 0.43 eV higher.", "At a charge of +2, its nearest Be (at first 2.16 Å away) moves about 0.65 Å outwards, and its 3 nearest Cd (at first 2.54 Å away) move about 0.55 Å outwards. At a charge of 0, its nearest Be (at first 2.16 Å away) moves about 0.65 Å outwards, and its 3 nearest Cd (at first 2.54 Å away) move about 0.45 Å inwards.", "These energies put the crystal 51 meV per atom above its competing phases of other formulas, so it is taken as level with them, which narrows the chemical potentials' range or fixes them.", "At a charge of +1 the defect can capture a hole from the valence-band top, which frees 1.54 eV. The atoms then move, by 12.6 amu^½ Å in mass-weighted distance, and give 1.27 eV to phonons, so the emission peaks at 0.27 eV. Of that relaxation, 0.13 eV is the correction for the cell's size, mostly for the ions' polarisation beyond it. The motion and its forces are only those within the cell. By the forces that set off that motion, the phonons' mean energy is 13 meV, and so the Huang–Rhys factor is 100. That makes the band 0.30 eV wide at half its height in the cold, and 0.61 eV at 300 K. The two states' parabolas cross 0.01 eV up, which is the classical barrier to capture without light. Any error in HSE06's gap passes into these energies. This capture is at the level (+2/+1), 1.54 eV above the valence-band top and 1.21 eV below the conduction-band bottom. That isn't among the levels above, since the state at a charge of +1 misses being stable by 0.43 eV where it comes nearest. In that state, with one unpaired electron and 52% of the atoms' spin on three Cd and two S, its nearest Be (at first 2.16 Å away) moves about 0.65 Å outwards, and its 3 nearest Cd (at first 2.54 Å away) move about 0.1 Å inwards. Stiff modes rule the phonons' mean energy, so the Huang–Rhys factor is a lower bound. By these energies so much of what the capture frees goes to phonons that it would hardly give light, so its peak and width are only for information. In our tests in GaN, this method's emission peaks were 0.15 to 0.9 eV too low.", "With the Fermi level at the valence-band top, the formation energy is 10.60 eV at a charge of −3 and 14.82 eV at −4. By these runs those charges are never stable, and in a larger cell the defect may not keep them.", "With the Fermi level less than 0.75 eV above the valence-band top its energy is below zero, so it would form until it had pushed the Fermi level back. No growth is in equilibrium with so unstable a crystal. Its own atoms' chemical potentials are on average 0.05 eV higher than those that are used, and one element's may be many times that, which would shift the formation energies, but not the levels.", "HSE06 often makes so wide a gap too narrow, by a few tenths of an eV or, in the widest, by over 2 eV, so levels may lie further from one edge or both than is given, and one just inside the true gap may be missed. The edges' error also passes into the formation energies of charged states, and of those with a shallow or localised carrier."]}, "run_times": {"this_property": ["Our DFT code, r²SCAN single point (8 atoms, 54 k-points): 6 s on 4 vCPUs (AMD EPYC).", "Our DFT code, HSE06 single point with band energies (8 atoms, 54 k-points, bands at 2 k-points): 23 s on 16 vCPUs (AMD EPYC).", "Our DFT code, r²SCAN single point with band energies (8 atoms, 5×5×5 k-mesh, bands at 4 k-points): 6 s on 4 vCPUs (AMD EPYC).", "Our DFT code, r²SCAN DFPT Γ-point phonons, permittivity and Born charges with their ground state (8 atoms, 5×5×5 k-mesh, further k-points of its own for the field's response): 24 s on 16 vCPUs (AMD EPYC).", "pydefect, finite-size charge corrections, 24 runs: 2 to 4 s each on 4 vCPUs, summing to 70 s.", "Its runs, timed or not, include those on the perfect crystal, and any on an element, but not those behind its hull of competing phases."]}}